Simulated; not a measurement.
{"formula": "K5O2Br", "space_group": "Cmcm", "property": "effective masses", "method": {"name": "r²SCAN+rVV10 without spin–orbit coupling or phonons, as the bare bands' conductivity masses, averaged over each edge's carriers at 300 K", "program": "The DFT code and BoltzTraP2 26.3.1"}, "notes": ["A carrier's mass is the harmonic mean over directions.", "The distance to the next band is the least at one k-point, among the states within 0.1 eV of the edge.", "Coordinates of k are in the reciprocal axes of the conventional cell.", "The remaining notes are on the crystal's structure and ground state.", "The gap in r²SCAN+rVV10 is typically 20 to 30% too narrow, by our tests."], "caution": "Some of these results are doubtful; see the notes after them.", "structure": {"cell": {"a": 5.228, "b": 13.413, "c": 13.177}, "sites": [["K", "4c", 0, 0.1845, 0.25], ["K", "8f", 0, 0.0414, 0.6096], ["K", "8f", 0, 0.3239, 0.5184], ["O", "8f", 0, 0.1413, 0.0564], ["Br", "4c", 0, 0.4288, 0.25]], "relaxed_in": "r²SCAN+rVV10", "starting_structure": "a calculated one from the Alexandria database"}, "values": {"electron_mass_mₑ": 0.47, "electron_masses_by_direction_mₑ": {"along b": 0.44, "along a": 0.48, "along c": 0.48}, "electron_density_of_states_mass_mₑ": 0.46, "effective_density_of_conduction_states_at_300_K_per_cm3": 7.7e+18, "conduction_bottom_at": "Γ", "distance_to_the_next_conduction_band_eV": 0.64, "hole_mass_mₑ": 14, "hole_masses_by_direction_mₑ": {"along a": 8.6, "along c": 17, "along b": 31}, "hole_density_of_states_mass_mₑ": 18, "effective_density_of_valence_states_at_300_K_per_cm3": 1.9e+21, "valence_top_at": "near k = (0.26, 0, 0)", "distance_to_the_next_valence_band_eV": 0.0}, "ground_state": {"method": "r²SCAN+rVV10", "program": "dft", "energy_above_hull_meV_per_atom": 69, "magnetic_order": "none"}, "notes_on_the_results": {"notes": ["HSE06 puts the valence top at Γ, so the holes' masses may differ from these.", "The gap of these bands, 1.10 eV, is well under HSE06's with spin–orbit coupling, 2.05, so their edges may be other states than the real ones, or have other shapes.", "A check of the slopes at some points suggests that the interpolation makes the holes about 7% too light."], "on_the_method": {"known_error": "We have no test on bands as narrow as its holes', whose masses depend strongly on the functional, and whose real carriers often hop as small polarons."}}, "run_times": {"this_property": ["r²SCAN+rVV10 single point with band energies, 5 runs (16 atoms, 24 k-points): from 13 s (bands at 30 k-points) to 31 s (bands at 320 k-points) on 16 vCPUs, summing to 1.8 min.", "r²SCAN+rVV10 single point with band energies (16 atoms, 24 k-points, bands at 4 k-points): 20 s on 4 vCPUs (Intel Xeon).", "BoltzTraP2, band interpolation and Boltzmann transport (16 atoms, 14 bands, 304 irreducible k-points): 12 s on 4 vCPUs (AMD EPYC).", "Together these used 31 vCPU-minutes."]}}